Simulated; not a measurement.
{"formula": "MnFeAl", "space_group": "Pnma", "property": "magnetic ground state among collinear orders", "method": {"name": "r²SCAN", "program": "dft", "known_error": "On metals of V to Ni other than oxides and halides in our tests, it told rightly whether a magnet has a net moment or is an antiferromagnet in 82 of 96, made strong magnets' net moments 14% too large on average, and gave moments to 13 of 22 that have no magnetic order. Its competing phases and elements may have used any of our builds. Put on one zero, their energies agreed within 0.13 meV per atom in nine of ten, but about one magnetic run in fifty ended in another state."}, "notes": ["The moments are spins alone, and a site's is that within a sphere whose radius is about 0.4 of its atom's shortest bond.", "r²SCAN puts the magnetic metals Cr, Fe and Co too low in energy beside many of their compounds, so one that has been made can seem unstable, most of all where that element is among its competing phases.", "Plain r²SCAN's moments in the antiferromagnetic metals that we tested were about right where the measured ones are large, but 1 to 2 μB too high where those are about 2 μB or less. Plain r²SCAN also gives moments, small or large, to many metals that have no magnetic order.", "r²SCAN's large moments on Mn made several metals' volumes over 5% too large in our tests."], "caution": "Some of these results are doubtful; see the notes after them.", "structure": {"cell": {"a": 5.164, "b": 4.028, "c": 7.49}, "sites": [["Mn", "4c", 0.0521, 0.25, 0.2375], ["Fe", "4c", 0.1769, 0.25, 0.9036], ["Al", "4c", 0.1822, 0.25, 0.575]], "relaxed_in": "r²SCAN", "starting_structure": "a calculated one from the Open Quantum Materials Database"}, "values": {"magnetic_order": "antiferromagnetic", "kind_of_order_is_decided_in_this_method": false, "net_moment_μB_per_formula_unit": 0.0, "site_moments_μB": {"Mn": [3.26, -3.26, 3.2, -3.2], "Fe": [2.35, -2.35, 2.24, -2.24], "Al": [0.09, -0.09, 0.0]}, "list_of_orders": [{"order": "parallel spins", "energy_meV_per_magnetic_atom": 0}, {"order": "the ground state's order (spins opposed in none of the Fe–Mn pairs at 2.54 Å, half of the Mn–Mn pairs at 2.63 Å, none of the Fe–Mn pairs at 2.63 Å and all of the Fe–Fe pairs at 4.23 Å)", "energy_meV_per_magnetic_atom": 5.4}, {"order": "spins opposed in none of the Fe–Mn pairs at 2.54 Å, none of the Mn–Mn pairs at 2.63 Å, all of the Fe–Mn pairs at 2.63 Å and all of the Fe–Fe pairs at 4.23 Å", "energy_meV_per_magnetic_atom": 36}, {"order": "spins opposed in all of the Fe–Mn pairs at 2.54 Å, all of the Mn–Mn pairs at 2.63 Å, all of the Fe–Mn pairs at 2.63 Å and none of the Fe–Fe pairs at 4.23 Å", "energy_meV_per_magnetic_atom": 111}, {"order": "Fe opposed to Mn (spins opposed in all of the Fe–Mn pairs at 2.54 Å, none of the Mn–Mn pairs at 2.63 Å, all of the Fe–Mn pairs at 2.63 Å and none of the Fe–Fe pairs at 4.23 Å) (1.6 μB on Fe)", "energy_meV_per_magnetic_atom": 224}]}, "ground_state": {"method": "r²SCAN", "program": "dft", "energy_above_hull_meV_per_atom": 69}, "notes_on_the_results": {"notes": ["By their coarse meshes of k-points, the list's energies can be several meV off.", "Another structure of this formula, one from Alexandria in space group P4/nmm, lies 25 meV per atom below the crystal.", "The magnetic order is undecided, since the lowest states are too close to rank with confidence. One of them has a net moment of 5.3 μB per formula unit, and the values are for another. Spins are parallel out to 2.56 Å, and opposed in half of the Mn–Mn pairs at 2.59 Å and in half of the Fe–Mn pairs at 2.75 Å.", "This is the lowest state found from 24 collinear starts. The list's distances and energies, per Mn or Fe atom, are from rougher runs with fewer k-points, on the structure relaxed from parallel spins. With the two compared states relaxed and with the full k-points, this state lies 3.8 meV per Mn or Fe atom below parallel spins. The list leaves out further states, from +40 up.", "In its magnetic order, a distortion shifts atoms by up to 0.03 Å, which is averaged out in the structure that is given."]}}